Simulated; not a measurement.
{"formula": "Mo3Al", "space_group": "Pm-3n", "property": "dilute substitutional solute", "of": {"solute": "Si"}, "method": {"name": "r²SCAN supercell, relaxed in a fixed cell and corrected for its strain", "program": "dft", "known_error": "In pure non-magnetic metals, plain r²SCAN missed 22 measured heats of solution by 0.13 eV on average and up to 0.5, 32 changes of volume by 0.6 Å³ and up to 3.8, with transition metals' the worst, and 18 bindings with a vacancy by 0.07 eV and up to 0.2, and all three heats at saturation were 0.3 to 0.7 eV too high; no compound was checked."}, "notes": ["One atom of Si took the place of one of Al or Mo in a supercell of 64 atoms that repeats every 9.9 Å, and the atoms were relaxed in the fixed cell. Each of two unlike sites was calculated."], "values": {"replaces": "Al", "heat_of_solution_from_its_element_eV": -1.34, "chemical_potential_of_the_replaced_atom_for_that_heat_from_its_element_eV": -1.03, "heat_of_solution_at_saturation_eV": 0.04, "change_of_volume_Å3_per_solute_atom": -2.3, "strongest_binding_with_a_neighbouring_vacancy_that_is_not_rare_at_that_chemical_potential_eV": 0.06, "that_vacancy_is_of": "Al"}, "structure": {"cell": {"a": 4.946}, "sites": [["Mo", "6c", 0.25, 0, 0.5], ["Al", "2a", 0, 0, 0]], "relaxed_in": "r²SCAN", "starting_structure": "a calculated one from the Materials Project"}, "ground_state": {"method": "r²SCAN", "program": "dft", "energy_above_hull_meV_per_atom": 0, "magnetic_order": "none"}, "notes_on_the_results": {"notes": ["Its heat of solution on Al is −1.34 eV, counted from Si (space group Fd-3m), so dissolving it gives off heat. That is for the growth of the host that favours the solute most, with a chemical potential, counted from the element at 0 K, of −1.03 eV for Al, in equilibrium with elemental Mo. The heat would be 0.95 eV on Mo, in the growth that favours each. So those differences needn't be site preferences. The Si prefers the site of Al to that of Mo by 2.48 eV where the host is grown poorest in Al, and the site of Al to that of Mo by 1.70 eV where it is poorest in Mo. At saturation the heat on Al is 0.04 eV, with chemical potentials, counted from the elements at 0 K, of −0.79 eV for Si and −0.44 eV for Al, in equilibrium with solid Mo₆AlSi from the Materials Project. The higher the heat at saturation, the less dissolves.", "With the Si on Al, relaxing moves the nearest atoms: 12 Mo by 0.02 Å inwards. The Si stays on the site, and as nearest neighbours has 12 Mo at 2.75 Å. By the cell's stress and the host's bulk modulus, each atom of Si would shrink the crystal by 2.3 Å³, or 15% of a mean atom's volume. This state has no moments, and no run started with one on the solute.", "On Mo the Si would change the volume by −1.3 Å³, and has 2 Mo at 2.45 Å and 4 Al at 2.75 Å.", "Its binding energy with a vacancy of Al at 4.28 Å is 0.06 eV, so they attract. There the Si, which is on Al, hardly moves towards the empty site or away. With other neighbours it is 0.19 eV for Mo at 2.76 Å. Each is counted from the solute and the vacancy in cells of their own, with every cell corrected for its strain. A lone vacancy takes 2.86 eV on Al and 3.54 eV on Mo, in the growth for which the heat of solution is given. A kind that takes over 0.3 eV more than the cheapest is rare, and its binding doesn't count.", "No site between the atoms was calculated. Each cell was relaxed again after the Si, or a lone vacancy's neighbour, had been pushed 0.3 Å off its place, so that no symmetry could hold it. That gained no more than 0.02 eV. A lower form may still have been missed. Zero-point motion and the entropy of vibrations are left out."]}, "run_times": {"this_property": ["Choice of a supercell: 2 s on 16 vCPUs (AMD EPYC).", "r²SCAN single point, 3 runs (8 atoms, 2,048 k-points): 9 to 13 s each on 4 vCPUs, summing to 34 s.", "r²SCAN single point, 12 runs: from 19 s (64 atoms, 3×3×3 k-mesh, spin-polarised) to 4.5 min (63 atoms, 256 k-points) on 16 vCPUs (AMD EPYC), summing to 18 min.", "r²SCAN relaxation in a fixed cell, 18 runs (3×3×3 k-mesh): from 14 s (64 atoms, 4 steps) to 1.7 min (63 atoms, 5 steps) on 16 vCPUs (AMD EPYC), summing to 16 min.", "Together these used 8.9 vCPU-hours.", "Its runs, timed or not, include those on the perfect crystal, but not any shared ones behind its elements' energies and its competing phases."]}}